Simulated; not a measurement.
{"formula": "EuCu2Sb2", "space_group": "P4/nmm", "property": "orbital make-up of the electronic states", "method": {"name": "r²SCAN, with Löwdin's projections of the states", "program": "our DFT code", "known_error": "In our tests on 61 crystals, our DFT code and VASP agreed within 0.05 eV on a centre and 1 point on a share nine times in ten, but another choice of orbitals often changes a share by 10 to 60% of itself, and typically moves a centre by 0.1 eV, or by 0.3 for an early metal's d and 0.7 for a metal's p."}, "notes": ["Our DFT code projects the states on free atoms' orbitals, made orthogonal by Löwdin's method, and our own script averages over energy, so counts and shares are approximate.", "A shell's centre is the mean energy of the middle 80% of its filled states, over all its element's atoms, and its marks are the means around their 10% and 90% points. Its count includes its share of the bonds, so a formally empty shell has one too.", "Energies are from the Fermi level, and states are counted down to −12 eV, or −17 for Eu 5d, Sb 5s and Sb 5p. A shell may have gaps between its marks, so its centre is a mean and needn't be a level. Weight in a distant band can pull a mark far out, and the centre too.", "Densities of states are of both spins, and are converged to about 5%, except beside narrow peaks and in dips. Those at the Fermi level are averaged over about 0.1 eV, so beside a steep edge they take in its tail.", "The rest of the states lies in shells that aren't named, such as most elements' outer s, or in no orbital, as between the atoms. Most metals' empty p shells aren't projected on, so their neighbours' counts and shares take in part of that weight.", "The d shell of Eu is wide enough to take in part of the neighbours' states, so its weight in the filled states and at the Fermi level can be too high.", "These states are calculated without spin–orbit coupling, which would split Eu 4f and Sb 5p.", "The remaining notes are on the crystal's structure and ground state.", "r²SCAN puts Eu's filled 4f levels too high, which narrows the gap of a compound of divalent Eu or closes it, and its volume can be 5% too small.", "r²SCAN can choose the wrong magnetic order in a metal."], "caution": "The crystal's structure or ground state is in some doubt; see the notes after the results.", "values": {"filled_shells": {"Eu 5d": {"electrons_per_atom": 1.7, "centre_eV": null, "lower_mark_eV": null, "upper_mark_eV": -0.7}, "Eu 4f": {"electrons_per_atom": 6.9, "centre_eV": -0.4, "lower_mark_eV": -0.5, "upper_mark_eV": -0.3}, "Cu 3d": {"electrons_per_atom": 9.8, "centre_eV": -3.34, "lower_mark_eV": -4.3, "upper_mark_eV": -2.3}, "Sb 5s": {"electrons_per_atom": 1.6, "centre_eV": -9.78, "lower_mark_eV": -11.6, "upper_mark_eV": -3.9}, "Sb 5p": {"electrons_per_atom": 3.8, "centre_eV": -3.47, "lower_mark_eV": -6.0, "upper_mark_eV": -0.9}}, "states_at_the_fermi_level_per_eV_per_atom": 0.41, "mean_states_per_eV_per_atom_in_ranges_from_the_fermi_level": {"−1.5 to 0 eV": 1.3, "−0.3 to 0 eV": 0.66, "0 to 0.3 eV": 0.29, "0 to 1.5 eV": 0.21}, "shares_at_the_fermi_level_percent": {"Sb 5p": 39, "Eu 4f": 31, "Cu 3d": 11, "Eu 5d": 9, "Sb 5s": 4, "the rest": 5}, "states_at_the_fermi_level_per_eV_per_atom_of_its_element": {"Eu 5d": 0.19, "Eu 4f": 0.64, "Cu 3d": 0.11, "Sb 5s": 0.037, "Sb 5p": 0.4}}, "structure": {"origin_choice": 2, "cell": {"a": 4.531, "c": 10.632}, "sites": [["Eu", "2c", 0.25, 0.25, 0.2375], ["Cu", "2a", 0.75, 0.25, 0], ["Cu", "2c", 0.25, 0.25, 0.6319], ["Sb", "2b", 0.75, 0.25, 0.5], ["Sb", "2c", 0.25, 0.25, 0.8699]], "relaxed_in": "r²SCAN", "starting_structure": "a calculated one from the Materials Project"}, "ground_state": {"method": "r²SCAN", "program": "our DFT code", "energy_above_hull_meV_per_atom": 18, "magnetic_order": "antiferromagnetic", "kind_of_order_is_decided_in_this_method": false}, "notes_on_the_results": {"notes": ["Part of Eu 5d lies far down, among the s bands, which pull its lower mark down to −10.1 eV, and can pull its centre too, which comes out at −3.60 eV, so neither is given as a value.", "Within 1.5 eV of the Fermi level the density of states, per eV and atom and averaged over about 0.1 eV, is highest (6.04) at −0.40 eV. It stays above half of that from −0.53 to −0.28 eV. Within 1.5 eV of the Fermi level it is lowest (0.13) at +0.50 eV.", "The remaining notes are on the crystal's structure and ground state.", "The magnetic order is undecided, since the lowest states are too close to rank with confidence."]}, "run_times": {"this_property": ["Our DFT code, r²SCAN single point with density of states (20 atoms, 192 k-points, 900-point k-mesh for the density of states, spin-polarised): 97 s on 16 vCPUs (AMD EPYC)."]}}